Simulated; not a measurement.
{"material": "amorphous Zn₀.₉Ta₀.₁O₁.₁₅ on 4H-SiC", "family": "amorphous insulators on GaN and silicon carbide", "design": {"channel": "4H-SiC", "host": "Zn", "guest": "Ta", "share": 0.1, "nitrogen": 0}, "what": "one periodic stack of amorphous Zn₀.₉Ta₀.₁O₁.₁₅ and 4H-SiC(0001), with two interfaces", "formula": "Ta6Zn51C120H24O78Si120", "method": "Quenched from the melt with the learned potential PET-MAD, and partly relaxed in r²SCAN with the channel's inner planes held. The barriers use this stack's line-up, HSE06 edges for the channel, and dielectric-dependent PBE0 edges for the vibrating glass. The channel is two mirrored halves, whose backs are capped with hydrogen and face each other across a gap.", "check_against_measurements": {"summary": "Barriers for holes were compared with 18 photoemission values from three groups, mostly of simple oxides on GaN. A change of insulator within one group's values was 0.63 eV off, against 1.03 eV for predicting no change, but among the metal oxides alone it was hardly better than predicting no change. Barriers for electrons failed the same check (1.6 eV off, no better than no change), and oxynitrides, the interface's own dipole and the other properties are unchecked.", "properties": {"barrier for holes": {"bar": "missed, with an error in a change of 0.63 eV, where 0.5 was allowed and predicting no change gives 1.03", "least_change_taken_as_resolved": "0.65 eV"}}, "failed": {"barrier for electrons": "an error in a change of 1.63 eV, against a bar of 0.50 and 1.60 for predicting no change"}}, "known_limit": "Against 12 measured cases on GaN and SiC, ten of this method's conduction edges were within about 0.8 eV, as often high as low. MgO's was about 3 eV too low, and that of an oxide of Al and Ti 1.5 eV too high. So a change in the barrier for electrons between insulators was no better than predicting none.", "caveats": ["By our own rule, a cell is partly crystallised if its cations' strongest Bragg peak is over half a perfect crystal's. Glassy ones have 0.15 to 0.4 of it, and some lie between.", "The hybrid's gaps of these glasses can miss those of real films by about 2 eV either way. Silica's is 9.9 eV against a measured 8.9 (Afanas'ev and Stesmans, 2000), and MgO's barriers on GaN are 2.3 eV for holes and 0.1 for electrons, against a measured 1.2 and 2.8 (Supardan and colleagues, 2019)."], "quench_ps": 15.0, "partly_crystallised": false, "strongest_bragg_peak_of_the_cations": 0.288, "barriers_ev": {"electrons": -1.604, "holes": 2.029}, "r2scan_gap_at_one_k_point_ev": 1.302, "largest_force_left_ev_angstrom": 0.074, "structure_from_learned_potential": {"lattice_angstrom": [[9.228, 5.328, 0.0], [-9.228, 5.328, 0.0], [0.0, 0.0, 46.583]], "sites_fractional": [["Si", 0.0034, 0.5028, 0.5871], ["Si", 0.1693, 0.838, 0.5885], ["Si", 0.0018, 0.0035, 0.589], ["Si", 0.1702, 0.3396, 0.5889], ["Si", 0.3379, 0.6752, 0.5874], ["Si", 0.3372, 0.172, 0.5875], ["Si", 0.5049, 0.5064, 0.5888], ["Si", 0.6693, 0.8408, 0.5883], ["Si", 0.5031, 0.0073, 0.5881], ["Si", 0.6679, 0.3378, 0.5868], ["Si", 0.8369, 0.6729, 0.5884], ["Si", 0.8371, 0.1748, 0.5886], ["C", 0.1691, 0.6712, 0.5744], ["C", 0.3357, 0.0043, 0.5747], ["C", 0.1685, 0.1708, 0.5756], ["C", 0.3368, 0.5054, 0.5752], ["C", 0.504, 0.8409, 0.5745], ["C", 0.502, 0.3387, 0.5743], ["C", 0.6703, 0.6734, 0.575], ["C", 0.8364, 0.0058, 0.5755], ["C", 0.6693, 0.1714, 0.5743], ["C", 0.8359, 0.5048, 0.5748], ["C", 0.0028, 0.8383, 0.5749], ["C", 0.0038, 0.337, 0.5744], ["Si", 0.167, 0.6673, 0.5341], ["Si", 0.3336, 0.0005, 0.5342], ["Si", 0.1666, 0.1672, 0.5346], ["Si", 0.3337, 0.5007, 0.5345], ["Si", 0.5008, 0.8347, 0.5342], ["Si", 0.5001, 0.3343, 0.534], ["Si", 0.6672, 0.6679, 0.5345], ["Si", 0.8338, 0.0009, 0.5346], ["Si", 0.667, 0.1671, 0.5341], ["Si", 0.8337, 0.5009, 0.5342], ["Si", 0.0003, 0.8342, 0.5344], ["Si", 0.0007, 0.3337, 0.5342], ["C", 0.1667, 0.5, 0.5208], ["C", 0.3333, 0.8333, 0.5208], ["C", 0.1667, 1.0, 0.5208], ["C", 0.3333, 0.3333, 0.5208], ["C", 0.5, 0.6667, 0.5208], ["C", 0.5, 0.1667, 0.5208], ["C", 0.6667, 0.5, 0.5208], ["C", 0.8333, 0.8333, 0.5208], ["C", 0.6667, 1.0, 0.5208], ["C", 0.8333, 0.3333, 0.5208], ["C", 0.0, 0.6667, 0.5208], ["C", 0.0, 0.1667, 0.5208], ["Si", 0.1667, 0.5, 0.4802], ["Si", 0.3333, 0.8333, 0.4802], ["Si", 0.1667, 1.0, 0.4802], ["Si", 0.3333, 0.3333, 0.4802], ["Si", 0.5, 0.6667, 0.4802], ["Si", 0.5, 0.1667, 0.4802], ["Si", 0.6667, 0.5, 0.4802], ["Si", 0.8333, 0.8333, 0.4802], ["Si", 0.6667, 1.0, 0.4802], ["Si", 0.8333, 0.3333, 0.4802], ["Si", 0.0, 0.6667, 0.4802], ["Si", 0.0, 0.1667, 0.4802], ["C", 0.1667, 0.6667, 0.4666], ["C", 0.3333, 0.0, 0.4666], ["C", 0.1667, 0.1667, 0.4666], ["C", 0.3333, 0.5, 0.4666], ["C", 0.5, 0.8333, 0.4666], ["C", 0.5, 0.3333, 0.4666], ["C", 0.6667, 0.6667, 0.4666], ["C", 0.8333, 0.0, 0.4666], ["C", 0.6667, 0.1667, 0.4666], ["C", 0.8333, 0.5, 0.4666], ["C", 0.0, 0.8333, 0.4666], ["C", 0.0, 0.3333, 0.4666], ["Si", 0.1667, 0.6667, 0.4261], ["Si", 0.3333, 0.0, 0.4261], ["Si", 0.1667, 0.1667, 0.4261], ["Si", 0.3333, 0.5, 0.4261], ["Si", 0.5, 0.8333, 0.4261], ["Si", 0.5, 0.3333, 0.4261], ["Si", 0.6667, 0.6667, 0.4261], ["Si", 0.8333, 0.0, 0.4261], ["Si", 0.6667, 0.1667, 0.4261], ["Si", 0.8333, 0.5, 0.4261], ["Si", 0.0, 0.8333, 0.4261], ["Si", 0.0, 0.3333, 0.4261], ["C", 1.0, 0.5, 0.4127], ["C", 0.1667, 0.8333, 0.4127], ["C", 0.0, 0.0, 0.4127], ["C", 0.1667, 0.3333, 0.4127], ["C", 0.3333, 0.6667, 0.4127], ["C", 0.3333, 0.1667, 0.4127], ["C", 0.5, 0.5, 0.4127], ["C", 0.6667, 0.8333, 0.4127], ["C", 0.5, 1.0, 0.4127], ["C", 0.6667, 0.3333, 0.4127], ["C", 0.8333, 0.6667, 0.4127], ["C", 0.8333, 0.1667, 0.4127], ["Si", 1.0, 0.5, 0.3721], ["Si", 0.1667, 0.8333, 0.3721], ["Si", 0.0, 0.0, 0.3721], ["Si", 0.1667, 0.3333, 0.3721], ["Si", 0.3333, 0.6667, 0.3721], ["Si", 0.3333, 0.1667, 0.3721], ["Si", 0.5, 0.5, 0.3721], ["Si", 0.6667, 0.8333, 0.3721], ["Si", 0.5, 1.0, 0.3721], ["Si", 0.6667, 0.3333, 0.3721], ["Si", 0.8333, 0.6667, 0.3721], ["Si", 0.8333, 0.1667, 0.3721], ["C", 0.1667, 0.6667, 0.3585], ["C", 0.3333, 0.0, 0.3585], ["C", 0.1667, 0.1667, 0.3585], ["C", 0.3333, 0.5, 0.3585], ["C", 0.5, 0.8333, 0.3585], ["C", 0.5, 0.3333, 0.3585], ["C", 0.6667, 0.6667, 0.3585], ["C", 0.8333, 0.0, 0.3585], ["C", 0.6667, 0.1667, 0.3585], ["C", 0.8333, 0.5, 0.3585], ["C", 0.0, 0.8333, 0.3585], ["C", 0.0, 0.3333, 0.3585], ["H", 0.1667, 0.6667, 0.3356], ["H", 0.3333, 0.0, 0.3356], ["H", 0.1667, 0.1667, 0.3356], ["H", 0.3333, 0.5, 0.3356], ["H", 0.5, 0.8333, 0.3356], ["H", 0.5, 0.3333, 0.3356], ["H", 0.6667, 0.6667, 0.3356], ["H", 0.8333, 0.0, 0.3356], ["H", 0.6667, 0.1667, 0.3356], ["H", 0.8333, 0.5, 0.3356], ["H", 0.0, 0.8333, 0.3356], ["H", 0.0, 0.3333, 0.3356], ["Si", 0.999, 0.5025, 0.0007], ["Si", 0.1681, 0.8363, 0.9982], ["Si", 0.0009, 0.0003, 0.9991], ["Si", 0.1664, 0.3368, 0.0003], ["Si", 0.3329, 0.6683, 0.9988], ["Si", 0.3324, 0.1701, 0.0007], ["Si", 0.4978, 0.4999, 0.0008], ["Si", 0.6667, 0.8368, 0.9983], ["Si", 0.5012, 0.0014, 0.9994], ["Si", 0.6665, 0.3349, 0.9993], ["Si", 0.8348, 0.6682, 0.0004], ["Si", 0.8355, 0.1687, 0.9992], ["C", 0.1674, 0.6699, 0.0128], ["C", 0.334, 0.0026, 0.0129], ["C", 0.1656, 0.1684, 0.0134], ["C", 0.3328, 0.5025, 0.0136], ["C", 0.5003, 0.8347, 0.0127], ["C", 0.5003, 0.3341, 0.0137], ["C", 0.6667, 0.6692, 0.0129], ["C", 0.8341, 0.0012, 0.0125], ["C", 0.668, 0.1684, 0.0126], ["C", 0.8315, 0.5004, 0.0138], ["C", 0.0019, 0.8349, 0.013], ["C", 0.9997, 0.3352, 0.0136], ["Si", 0.1671, 0.6677, 0.0536], ["Si", 0.3333, 0.0002, 0.0537], ["Si", 0.1663, 0.1668, 0.054], ["Si", 0.3331, 0.5008, 0.054], ["Si", 0.5002, 0.8335, 0.0535], ["Si", 0.5002, 0.3333, 0.0541], ["Si", 0.6667, 0.6675, 0.0537], ["Si", 0.8333, 0.0, 0.0535], ["Si", 0.6669, 0.167, 0.0536], ["Si", 0.8327, 0.4998, 0.0541], ["Si", 0.0007, 0.8337, 0.0537], ["Si", 0.9998, 0.3334, 0.054], ["C", 0.1667, 0.5, 0.0674], ["C", 0.3333, 0.8333, 0.0674], ["C", 0.1667, 1.0, 0.0674], ["C", 0.3333, 0.3333, 0.0674], ["C", 0.5, 0.6667, 0.0674], ["C", 0.5, 0.1667, 0.0674], ["C", 0.6667, 0.5, 0.0674], ["C", 0.8333, 0.8333, 0.0674], ["C", 0.6667, 1.0, 0.0674], ["C", 0.8333, 0.3333, 0.0674], ["C", 0.0, 0.6667, 0.0674], ["C", 0.0, 0.1667, 0.0674], ["Si", 0.1667, 0.5, 0.1081], ["Si", 0.3333, 0.8333, 0.1081], ["Si", 0.1667, 1.0, 0.1081], ["Si", 0.3333, 0.3333, 0.1081], ["Si", 0.5, 0.6667, 0.1081], ["Si", 0.5, 0.1667, 0.1081], ["Si", 0.6667, 0.5, 0.1081], ["Si", 0.8333, 0.8333, 0.1081], ["Si", 0.6667, 1.0, 0.1081], ["Si", 0.8333, 0.3333, 0.1081], ["Si", 0.0, 0.6667, 0.1081], ["Si", 0.0, 0.1667, 0.1081], ["C", 0.1667, 0.6667, 0.1216], ["C", 0.3333, 0.0, 0.1216], ["C", 0.1667, 0.1667, 0.1216], ["C", 0.3333, 0.5, 0.1216], ["C", 0.5, 0.8333, 0.1216], ["C", 0.5, 0.3333, 0.1216], ["C", 0.6667, 0.6667, 0.1216], ["C", 0.8333, 0.0, 0.1216], ["C", 0.6667, 0.1667, 0.1216], ["C", 0.8333, 0.5, 0.1216], ["C", 0.0, 0.8333, 0.1216], ["C", 0.0, 0.3333, 0.1216], ["Si", 0.1667, 0.6667, 0.1622], ["Si", 0.3333, 0.0, 0.1622], ["Si", 0.1667, 0.1667, 0.1622], ["Si", 0.3333, 0.5, 0.1622], ["Si", 0.5, 0.8333, 0.1622], ["Si", 0.5, 0.3333, 0.1622], ["Si", 0.6667, 0.6667, 0.1622], ["Si", 0.8333, 0.0, 0.1622], ["Si", 0.6667, 0.1667, 0.1622], ["Si", 0.8333, 0.5, 0.1622], ["Si", 0.0, 0.8333, 0.1622], ["Si", 0.0, 0.3333, 0.1622], ["C", 1.0, 0.5, 0.1755], ["C", 0.1667, 0.8333, 0.1755], ["C", 0.0, 0.0, 0.1755], ["C", 0.1667, 0.3333, 0.1755], ["C", 0.3333, 0.6667, 0.1755], ["C", 0.3333, 0.1667, 0.1755], ["C", 0.5, 0.5, 0.1755], ["C", 0.6667, 0.8333, 0.1755], ["C", 0.5, 1.0, 0.1755], ["C", 0.6667, 0.3333, 0.1755], ["C", 0.8333, 0.6667, 0.1755], ["C", 0.8333, 0.1667, 0.1755], ["Si", 1.0, 0.5, 0.2162], ["Si", 0.1667, 0.8333, 0.2162], ["Si", 0.0, 0.0, 0.2162], ["Si", 0.1667, 0.3333, 0.2162], ["Si", 0.3333, 0.6667, 0.2162], ["Si", 0.3333, 0.1667, 0.2162], ["Si", 0.5, 0.5, 0.2162], ["Si", 0.6667, 0.8333, 0.2162], ["Si", 0.5, 1.0, 0.2162], ["Si", 0.6667, 0.3333, 0.2162], ["Si", 0.8333, 0.6667, 0.2162], ["Si", 0.8333, 0.1667, 0.2162], ["C", 0.1667, 0.6667, 0.2297], ["C", 0.3333, 0.0, 0.2297], ["C", 0.1667, 0.1667, 0.2297], ["C", 0.3333, 0.5, 0.2297], ["C", 0.5, 0.8333, 0.2297], ["C", 0.5, 0.3333, 0.2297], ["C", 0.6667, 0.6667, 0.2297], ["C", 0.8333, 0.0, 0.2297], ["C", 0.6667, 0.1667, 0.2297], ["C", 0.8333, 0.5, 0.2297], ["C", 0.0, 0.8333, 0.2297], ["C", 0.0, 0.3333, 0.2297], ["H", 0.1667, 0.6667, 0.2527], ["H", 0.3333, 0.0, 0.2527], ["H", 0.1667, 0.1667, 0.2527], ["H", 0.3333, 0.5, 0.2527], ["H", 0.5, 0.8333, 0.2527], ["H", 0.5, 0.3333, 0.2527], ["H", 0.6667, 0.6667, 0.2527], ["H", 0.8333, 0.0, 0.2527], ["H", 0.6667, 0.1667, 0.2527], ["H", 0.8333, 0.5, 0.2527], ["H", 0.0, 0.8333, 0.2527], ["H", 0.0, 0.3333, 0.2527], ["O", 0.3618, 0.0332, 0.6715], ["O", 0.3601, 0.3961, 0.7214], ["O", 0.6005, 0.7231, 0.7278], ["O", 0.5039, 0.0181, 0.6236], ["Zn", 0.5883, 0.8166, 0.9174], ["O", 0.6594, 0.1856, 0.6695], ["Ta", 0.1232, 0.8668, 0.8621], ["O", 0.8923, 0.4872, 0.7682], ["O", 0.0855, 0.4657, 0.9132], ["O", 0.6378, 0.6608, 0.9105], ["O", 0.8548, 0.452, 0.844], ["Zn", 0.7765, 0.7803, 0.8304], ["O", 0.6607, 0.3348, 0.622], ["Zn", 0.1883, 0.2155, 0.7895], ["O", 0.8321, 0.6613, 0.9651], ["O", 0.4772, 0.8748, 0.6854], ["O", 0.4971, 0.6393, 0.7779], ["Zn", 0.8433, 0.8728, 0.6493], ["Zn", 0.1651, 0.1696, 0.6431], ["Zn", 0.0793, 0.3831, 0.8206], ["O", 0.2164, 0.2023, 0.6822], ["Zn", 0.3885, 0.4163, 0.68], ["O", 0.0565, 0.1672, 0.7331], ["O", 0.173, 0.3419, 0.6244], ["O", 0.5249, 0.3571, 0.6704], ["O", 0.6795, 0.5081, 0.737], ["O", 0.6635, 0.3351, 0.9635], ["O", 0.3501, 0.0457, 0.9176], ["O", 0.1762, 0.8486, 0.9629], ["Zn", 0.881, 0.0388, 0.9401], ["Ta", 0.4983, 0.1906, 0.6514], ["O", 0.1093, 0.433, 0.8595], ["Zn", 0.8709, 0.1404, 0.7099], ["O", 0.9346, 0.8357, 0.7231], ["Zn", 0.5004, 0.168, 0.946], ["Ta", 0.2367, 0.1914, 0.723], ["O", 0.3356, 0.4348, 0.9077], ["Zn", 0.0147, 0.865, 0.7919], ["Zn", 0.7441, 0.3625, 0.7336], ["O", 0.389, 0.7393, 0.8315], ["Zn", 0.9221, 0.964, 0.7498], ["Zn", 0.01, 0.6678, 0.644], ["O", 0.1592, 0.4991, 0.7839], ["O", 0.1455, 0.6625, 0.725], ["Zn", 0.3091, 0.6941, 0.6999], ["O", 0.3478, 0.689, 0.6224], ["Zn", 0.6585, 0.4365, 0.8409], ["O", 0.1436, 0.827, 0.7712], ["Zn", 0.2836, 0.5711, 0.9286], ["O", 0.839, 0.2673, 0.8888], ["Zn", 0.9987, 0.3419, 0.9458], ["O", 0.1678, 0.3449, 0.9651], ["Zn", 0.7646, 0.576, 0.776], ["O", 0.6406, 0.3904, 0.7998], ["Zn", 0.8316, 0.3481, 0.6461], ["O", 0.7588, 0.998, 0.744], ["Zn", 0.3265, 0.8497, 0.6498], ["Zn", 0.807, 0.6799, 0.8911], ["O", 0.7673, 0.97, 0.9054], ["O", 0.9108, 0.3339, 0.7205], ["Zn", 0.8473, 0.0575, 0.8091], ["O", 0.3365, 0.9373, 0.8544], ["Zn", 0.5122, 0.5015, 0.8859], ["O", 0.9063, 0.2536, 0.7979], ["Ta", 0.4829, 0.9513, 0.8242], ["O", 0.3318, 0.1796, 0.9648], ["Zn", 0.3064, 0.2705, 0.8465], ["Zn", 0.1341, 0.3262, 0.8917], ["O", 0.1696, 0.836, 0.6233], ["O", 0.3288, 0.2319, 0.7634], ["O", 0.4387, 0.8569, 0.7489], ["Zn", 0.7561, 0.6735, 0.7113], ["Zn", 0.9992, 0.5265, 0.6985], ["O", 0.5015, 0.0036, 0.9642], ["Zn", 0.6628, 0.6559, 0.9504], ["O", 0.6233, 0.0865, 0.847], ["O", 0.0068, 0.9984, 0.9639], ["O", 0.845, 0.6802, 0.6237], ["O", 0.4857, 0.3199, 0.8657], ["Zn", 0.498, 0.0488, 0.7059], ["O", 0.6262, 0.9308, 0.7993], ["Zn", 0.1668, 0.0092, 0.9406], ["Zn", 0.5105, 0.2418, 0.774], ["Zn", 0.0999, 0.8192, 0.7266], ["O", 0.0054, 0.4971, 0.6222], ["O", 0.334, 0.6781, 0.9638], ["O", 0.6682, 0.8502, 0.6241], ["Zn", 0.6351, 0.8376, 0.6938], ["O", 0.5669, 0.1798, 0.7381], ["Zn", 0.1927, 0.5179, 0.6447], ["Zn", 0.3423, 0.9681, 0.7593], ["O", 0.7984, 0.7606, 0.7887], ["Ta", 0.5896, 0.8353, 0.7608], ["O", 0.9956, 0.8536, 0.8923], ["O", 0.6801, 0.6166, 0.8556], ["Ta", 0.9494, 0.4595, 0.8799], ["O", 0.3594, 0.5719, 0.6735], ["O", 0.0071, 0.046, 0.7885], ["O", 0.8479, 0.5293, 0.9041], ["Zn", 0.3048, 0.7129, 0.87], ["O", 0.3924, 0.7636, 0.9077], ["O", 0.1607, 0.6565, 0.6683], ["Zn", 0.6902, 0.5333, 0.651], ["O", 0.4346, 0.0474, 0.7967], ["O", 0.1112, 0.6853, 0.8728], ["O", 0.2645, 0.3644, 0.818], ["Zn", 0.6867, 0.0337, 0.6479], ["Zn", 0.9611, 0.0163, 0.8819], ["O", 0.6735, 0.8387, 0.9628], ["O", 0.9891, 0.4981, 0.9659], ["Zn", 0.4014, 0.1221, 0.8801], ["Zn", 0.3385, 0.8521, 0.9412], ["O", 0.8414, 0.9784, 0.847], ["Zn", 0.503, 0.5186, 0.7473], ["O", 0.4915, 0.4941, 0.9657], ["O", 0.5186, 0.5164, 0.6236], ["O", 0.846, 0.1718, 0.9639], ["Zn", 0.325, 0.34, 0.9443], ["O", 0.8068, 0.0083, 0.6779], ["O", 0.8569, 0.5138, 0.6708], ["O", 0.0021, 0.8061, 0.8316], ["O", 0.003, 0.0059, 0.6246], ["O", 0.1952, 0.0777, 0.8603], ["Zn", 0.8175, 0.3723, 0.8047], ["Zn", 0.7501, 0.0755, 0.8741], ["Zn", 0.9886, 0.3506, 0.7596], ["Zn", 0.5097, 0.6728, 0.6442], ["O", 0.7013, 0.7061, 0.6722], ["O", 0.3441, 0.1771, 0.6229], ["O", 0.2618, 0.0231, 0.7252], ["Zn", 0.1084, 0.634, 0.7681], ["Zn", 0.837, 0.5041, 0.9449], ["O", 0.8358, 0.1867, 0.6235], ["Zn", 0.3464, 0.5774, 0.805], ["O", 0.067, 0.1497, 0.9121]]}, "structure_after_r2scan": {"lattice_angstrom": [[9.228, 5.328, 0.0], [-9.228, 5.328, 0.0], [0.0, 0.0, 46.583]], "sites_fractional": [["Si", 0.001, 0.4979, 0.5872], ["Si", 0.1668, 0.8329, 0.5889], ["Si", 0.9989, 0.9981, 0.5891], ["Si", 0.1677, 0.3339, 0.589], ["Si", 0.3354, 0.6699, 0.5877], ["Si", 0.3355, 0.1669, 0.5877], ["Si", 0.5022, 0.5006, 0.5885], ["Si", 0.6662, 0.8351, 0.5885], ["Si", 0.5011, 0.0022, 0.588], ["Si", 0.6658, 0.3333, 0.5869], ["Si", 0.8352, 0.6684, 0.5885], ["Si", 0.8351, 0.1696, 0.5887], ["C", 0.1672, 0.6668, 0.5747], ["C", 0.3335, 0.9996, 0.5749], ["C", 0.1668, 0.1661, 0.5758], ["C", 0.3345, 0.501, 0.5754], ["C", 0.5014, 0.8358, 0.5748], ["C", 0.5, 0.3341, 0.5743], ["C", 0.6683, 0.6688, 0.5752], ["C", 0.8337, 0.001, 0.5757], ["C", 0.6677, 0.1676, 0.5745], ["C", 0.834, 0.5007, 0.575], ["C", 0.0009, 0.834, 0.5751], ["C", 0.0019, 0.3327, 0.5745], ["Si", 0.1667, 0.6666, 0.5343], ["Si", 0.3332, 0.9996, 0.5343], ["Si", 0.1664, 0.1664, 0.5346], ["Si", 0.3333, 0.5, 0.5346], ["Si", 0.5004, 0.8339, 0.5342], ["Si", 0.4998, 0.3334, 0.534], ["Si", 0.6671, 0.6673, 0.5345], ["Si", 0.8333, 0.0, 0.5346], ["Si", 0.6668, 0.1666, 0.5341], ["Si", 0.8334, 0.5003, 0.5342], ["Si", 0.0001, 0.8334, 0.5345], ["Si", 0.0004, 0.333, 0.5342], ["C", 0.1667, 0.5, 0.5208], ["C", 0.3333, 0.8333, 0.5208], ["C", 0.1667, 1.0, 0.5208], ["C", 0.3333, 0.3333, 0.5208], ["C", 0.5, 0.6667, 0.5208], ["C", 0.5, 0.1667, 0.5208], ["C", 0.6667, 0.5, 0.5208], ["C", 0.8333, 0.8333, 0.5208], ["C", 0.6667, 1.0, 0.5208], ["C", 0.8333, 0.3333, 0.5208], ["C", 0.0, 0.6667, 0.5208], ["C", 0.0, 0.1667, 0.5208], ["Si", 0.1667, 0.5, 0.4802], ["Si", 0.3333, 0.8333, 0.4802], ["Si", 0.1667, 1.0, 0.4802], ["Si", 0.3333, 0.3333, 0.4802], ["Si", 0.5, 0.6667, 0.4802], ["Si", 0.5, 0.1667, 0.4802], ["Si", 0.6667, 0.5, 0.4802], ["Si", 0.8333, 0.8333, 0.4802], ["Si", 0.6667, 1.0, 0.4802], ["Si", 0.8333, 0.3333, 0.4802], ["Si", 0.0, 0.6667, 0.4802], ["Si", 0.0, 0.1667, 0.4802], ["C", 0.1667, 0.6667, 0.4666], ["C", 0.3333, 0.0, 0.4666], ["C", 0.1667, 0.1667, 0.4666], ["C", 0.3333, 0.5, 0.4666], ["C", 0.5, 0.8333, 0.4666], ["C", 0.5, 0.3333, 0.4666], ["C", 0.6667, 0.6667, 0.4666], ["C", 0.8333, 0.0, 0.4666], ["C", 0.6667, 0.1667, 0.4666], ["C", 0.8333, 0.5, 0.4666], ["C", 0.0, 0.8333, 0.4666], ["C", 0.0, 0.3333, 0.4666], ["Si", 0.1667, 0.6667, 0.4261], ["Si", 0.3333, 0.0, 0.4261], ["Si", 0.1667, 0.1667, 0.4261], ["Si", 0.3333, 0.5, 0.4261], ["Si", 0.5, 0.8333, 0.4261], ["Si", 0.5, 0.3333, 0.4261], ["Si", 0.6667, 0.6667, 0.4261], ["Si", 0.8333, 0.0, 0.4261], ["Si", 0.6667, 0.1667, 0.4261], ["Si", 0.8333, 0.5, 0.4261], ["Si", 0.0, 0.8333, 0.4261], ["Si", 0.0, 0.3333, 0.4261], ["C", 1.0, 0.5, 0.4127], ["C", 0.1667, 0.8333, 0.4127], ["C", 0.0, 0.0, 0.4127], ["C", 0.1667, 0.3333, 0.4127], ["C", 0.3333, 0.6667, 0.4127], ["C", 0.3333, 0.1667, 0.4127], ["C", 0.5, 0.5, 0.4127], ["C", 0.6667, 0.8333, 0.4127], ["C", 0.5, 1.0, 0.4127], ["C", 0.6667, 0.3333, 0.4127], ["C", 0.8333, 0.6667, 0.4127], ["C", 0.8333, 0.1667, 0.4127], ["Si", 1.0, 0.5, 0.3721], ["Si", 0.1667, 0.8333, 0.3721], ["Si", 0.0, 0.0, 0.3721], ["Si", 0.1667, 0.3333, 0.3721], ["Si", 0.3333, 0.6667, 0.3721], ["Si", 0.3333, 0.1667, 0.3721], ["Si", 0.5, 0.5, 0.3721], ["Si", 0.6667, 0.8333, 0.3721], ["Si", 0.5, 1.0, 0.3721], ["Si", 0.6667, 0.3333, 0.3721], ["Si", 0.8333, 0.6667, 0.3721], ["Si", 0.8333, 0.1667, 0.3721], ["C", 0.1667, 0.6667, 0.3585], ["C", 0.3333, 0.0, 0.3585], ["C", 0.1667, 0.1667, 0.3585], ["C", 0.3333, 0.5, 0.3585], ["C", 0.5, 0.8333, 0.3585], ["C", 0.5, 0.3333, 0.3585], ["C", 0.6667, 0.6667, 0.3585], ["C", 0.8333, 0.0, 0.3585], ["C", 0.6667, 0.1667, 0.3585], ["C", 0.8333, 0.5, 0.3585], ["C", 0.0, 0.8333, 0.3585], ["C", 0.0, 0.3333, 0.3585], ["H", 0.1667, 0.6667, 0.3356], ["H", 0.3333, 0.0, 0.3356], ["H", 0.1667, 0.1667, 0.3356], ["H", 0.3333, 0.5, 0.3356], ["H", 0.5, 0.8333, 0.3356], ["H", 0.5, 0.3333, 0.3356], ["H", 0.6667, 0.6667, 0.3356], ["H", 0.8333, 0.0, 0.3356], ["H", 0.6667, 0.1667, 0.3356], ["H", 0.8333, 0.5, 0.3356], ["H", 0.0, 0.8333, 0.3356], ["H", 0.0, 0.3333, 0.3356], ["Si", 0.9986, 0.5, 0.0007], ["Si", 0.1662, 0.8345, 0.9981], ["Si", 0.999, 0.998, 0.9997], ["Si", 0.1656, 0.3339, 0.0005], ["Si", 0.331, 0.6657, 0.9991], ["Si", 0.3312, 0.1663, 0.0007], ["Si", 0.4962, 0.4972, 0.0013], ["Si", 0.6648, 0.8322, 0.9998], ["Si", 0.5, 0.998, 0.0], ["Si", 0.6644, 0.3315, 0.9997], ["Si", 0.8341, 0.6652, 0.0004], ["Si", 0.8323, 0.165, 0.0001], ["C", 0.1658, 0.6678, 0.0128], ["C", 0.3328, 0.9998, 0.013], ["C", 0.1649, 0.1661, 0.0134], ["C", 0.3313, 0.5001, 0.0137], ["C", 0.4984, 0.8313, 0.0131], ["C", 0.4986, 0.3315, 0.0138], ["C", 0.6658, 0.6655, 0.0133], ["C", 0.8322, 0.9986, 0.0132], ["C", 0.6661, 0.1659, 0.0131], ["C", 0.831, 0.4979, 0.0136], ["C", 0.0001, 0.8326, 0.0131], ["C", 0.9987, 0.3326, 0.0136], ["Si", 0.1667, 0.6673, 0.0536], ["Si", 0.333, 0.9997, 0.0537], ["Si", 0.1662, 0.1664, 0.054], ["Si", 0.3328, 0.5003, 0.0541], ["Si", 0.4996, 0.8328, 0.0538], ["Si", 0.4999, 0.3327, 0.0542], ["Si", 0.6666, 0.6667, 0.0539], ["Si", 0.8331, 0.9996, 0.0538], ["Si", 0.6666, 0.1666, 0.0538], ["Si", 0.8326, 0.4993, 0.0541], ["Si", 0.0004, 0.8331, 0.0537], ["Si", 0.9998, 0.3331, 0.0541], ["C", 0.1667, 0.5, 0.0674], ["C", 0.3333, 0.8333, 0.0674], ["C", 0.1667, 1.0, 0.0674], ["C", 0.3333, 0.3333, 0.0674], ["C", 0.5, 0.6667, 0.0674], ["C", 0.5, 0.1667, 0.0674], ["C", 0.6667, 0.5, 0.0674], ["C", 0.8333, 0.8333, 0.0674], ["C", 0.6667, 1.0, 0.0674], ["C", 0.8333, 0.3333, 0.0674], ["C", 0.0, 0.6667, 0.0674], ["C", 0.0, 0.1667, 0.0674], ["Si", 0.1667, 0.5, 0.1081], ["Si", 0.3333, 0.8333, 0.1081], ["Si", 0.1667, 1.0, 0.1081], ["Si", 0.3333, 0.3333, 0.1081], ["Si", 0.5, 0.6667, 0.1081], ["Si", 0.5, 0.1667, 0.1081], ["Si", 0.6667, 0.5, 0.1081], ["Si", 0.8333, 0.8333, 0.1081], ["Si", 0.6667, 1.0, 0.1081], ["Si", 0.8333, 0.3333, 0.1081], ["Si", 0.0, 0.6667, 0.1081], ["Si", 0.0, 0.1667, 0.1081], ["C", 0.1667, 0.6667, 0.1216], ["C", 0.3333, 0.0, 0.1216], ["C", 0.1667, 0.1667, 0.1216], ["C", 0.3333, 0.5, 0.1216], ["C", 0.5, 0.8333, 0.1216], ["C", 0.5, 0.3333, 0.1216], ["C", 0.6667, 0.6667, 0.1216], ["C", 0.8333, 0.0, 0.1216], ["C", 0.6667, 0.1667, 0.1216], ["C", 0.8333, 0.5, 0.1216], ["C", 0.0, 0.8333, 0.1216], ["C", 0.0, 0.3333, 0.1216], ["Si", 0.1667, 0.6667, 0.1622], ["Si", 0.3333, 0.0, 0.1622], ["Si", 0.1667, 0.1667, 0.1622], ["Si", 0.3333, 0.5, 0.1622], ["Si", 0.5, 0.8333, 0.1622], ["Si", 0.5, 0.3333, 0.1622], ["Si", 0.6667, 0.6667, 0.1622], ["Si", 0.8333, 0.0, 0.1622], ["Si", 0.6667, 0.1667, 0.1622], ["Si", 0.8333, 0.5, 0.1622], ["Si", 0.0, 0.8333, 0.1622], ["Si", 0.0, 0.3333, 0.1622], ["C", 1.0, 0.5, 0.1755], ["C", 0.1667, 0.8333, 0.1755], ["C", 0.0, 0.0, 0.1755], ["C", 0.1667, 0.3333, 0.1755], ["C", 0.3333, 0.6667, 0.1755], ["C", 0.3333, 0.1667, 0.1755], ["C", 0.5, 0.5, 0.1755], ["C", 0.6667, 0.8333, 0.1755], ["C", 0.5, 1.0, 0.1755], ["C", 0.6667, 0.3333, 0.1755], ["C", 0.8333, 0.6667, 0.1755], ["C", 0.8333, 0.1667, 0.1755], ["Si", 1.0, 0.5, 0.2162], ["Si", 0.1667, 0.8333, 0.2162], ["Si", 0.0, 0.0, 0.2162], ["Si", 0.1667, 0.3333, 0.2162], ["Si", 0.3333, 0.6667, 0.2162], ["Si", 0.3333, 0.1667, 0.2162], ["Si", 0.5, 0.5, 0.2162], ["Si", 0.6667, 0.8333, 0.2162], ["Si", 0.5, 1.0, 0.2162], ["Si", 0.6667, 0.3333, 0.2162], ["Si", 0.8333, 0.6667, 0.2162], ["Si", 0.8333, 0.1667, 0.2162], ["C", 0.1667, 0.6667, 0.2297], ["C", 0.3333, 0.0, 0.2297], ["C", 0.1667, 0.1667, 0.2297], ["C", 0.3333, 0.5, 0.2297], ["C", 0.5, 0.8333, 0.2297], ["C", 0.5, 0.3333, 0.2297], ["C", 0.6667, 0.6667, 0.2297], ["C", 0.8333, 0.0, 0.2297], ["C", 0.6667, 0.1667, 0.2297], ["C", 0.8333, 0.5, 0.2297], ["C", 0.0, 0.8333, 0.2297], ["C", 0.0, 0.3333, 0.2297], ["H", 0.1667, 0.6667, 0.2527], ["H", 0.3333, 0.0, 0.2527], ["H", 0.1667, 0.1667, 0.2527], ["H", 0.3333, 0.5, 0.2527], ["H", 0.5, 0.8333, 0.2527], ["H", 0.5, 0.3333, 0.2527], ["H", 0.6667, 0.6667, 0.2527], ["H", 0.8333, 0.0, 0.2527], ["H", 0.6667, 0.1667, 0.2527], ["H", 0.8333, 0.5, 0.2527], ["H", 0.0, 0.8333, 0.2527], ["H", 0.0, 0.3333, 0.2527], ["O", 0.3598, 0.016, 0.6713], ["O", 0.3497, 0.3492, 0.7234], ["O", 0.5876, 0.6871, 0.7274], ["O", 0.5021, 0.0095, 0.6236], ["Zn", 0.5809, 0.7855, 0.9114], ["O", 0.6582, 0.1734, 0.6692], ["Ta", 0.1077, 0.8195, 0.8607], ["O", 0.8794, 0.4458, 0.7699], ["O", 0.0788, 0.4338, 0.913], ["O", 0.6347, 0.6343, 0.9102], ["O", 0.8329, 0.4014, 0.8454], ["Zn", 0.7642, 0.7397, 0.8306], ["O", 0.6576, 0.3291, 0.6224], ["Zn", 0.1725, 0.171, 0.7892], ["O", 0.8311, 0.6566, 0.9651], ["O", 0.4661, 0.848, 0.6871], ["O", 0.4857, 0.5969, 0.7776], ["Zn", 0.834, 0.852, 0.6479], ["Zn", 0.1629, 0.1581, 0.6423], ["Zn", 0.0651, 0.3381, 0.8209], ["O", 0.2042, 0.1694, 0.6823], ["Zn", 0.3743, 0.3895, 0.6819], ["O", 0.0448, 0.1215, 0.733], ["O", 0.169, 0.3317, 0.6246], ["O", 0.5167, 0.3389, 0.6714], ["O", 0.6757, 0.4749, 0.7363], ["O", 0.6603, 0.3297, 0.9638], ["O", 0.3548, 0.0266, 0.9184], ["O", 0.1728, 0.847, 0.9628], ["Zn", 0.8418, 0.0021, 0.9449], ["Ta", 0.4954, 0.1757, 0.6516], ["O", 0.0749, 0.3648, 0.8604], ["Zn", 0.8622, 0.1069, 0.7106], ["O", 0.9224, 0.7938, 0.7235], ["Zn", 0.5003, 0.1589, 0.9463], ["Ta", 0.2243, 0.1458, 0.7224], ["O", 0.3328, 0.4208, 0.9086], ["Zn", 0.9973, 0.821, 0.7921], ["Zn", 0.7314, 0.3237, 0.7329], ["O", 0.3776, 0.6938, 0.832], ["Zn", 0.9061, 0.921, 0.7498], ["Zn", 0.0047, 0.6572, 0.6447], ["O", 0.1443, 0.4579, 0.7851], ["O", 0.1318, 0.6194, 0.7262], ["Zn", 0.2974, 0.6664, 0.7002], ["O", 0.3427, 0.6787, 0.6232], ["Zn", 0.6416, 0.3936, 0.8417], ["O", 0.1289, 0.7858, 0.7719], ["Zn", 0.2733, 0.5537, 0.9304], ["O", 0.816, 0.2274, 0.893], ["Zn", 0.9911, 0.3287, 0.9474], ["O", 0.1674, 0.3404, 0.965], ["Zn", 0.7519, 0.5334, 0.7762], ["O", 0.6257, 0.3489, 0.8005], ["Zn", 0.827, 0.3373, 0.6456], ["O", 0.7453, 0.9584, 0.7448], ["Zn", 0.3218, 0.8338, 0.6492], ["Zn", 0.7969, 0.6419, 0.8903], ["O", 0.7704, 0.9431, 0.9064], ["O", 0.9009, 0.2996, 0.721], ["Zn", 0.8338, 0.0144, 0.8099], ["O", 0.3258, 0.8907, 0.8551], ["Zn", 0.5022, 0.4704, 0.8862], ["O", 0.8898, 0.2093, 0.7983], ["Ta", 0.4725, 0.9063, 0.8249], ["O", 0.331, 0.1723, 0.9647], ["Zn", 0.2926, 0.2273, 0.8462], ["Zn", 0.1345, 0.2929, 0.8937], ["O", 0.1649, 0.826, 0.6239], ["O", 0.3054, 0.1661, 0.7639], ["O", 0.4216, 0.815, 0.7511], ["Zn", 0.7476, 0.6351, 0.7087], ["Zn", 0.9869, 0.4974, 0.6983], ["O", 0.5028, 0.9974, 0.9649], ["Zn", 0.6613, 0.651, 0.9505], ["O", 0.6137, 0.0411, 0.8475], ["O", 0.0003, 0.9964, 0.9645], ["O", 0.8409, 0.6719, 0.6242], ["O", 0.4694, 0.2823, 0.8668], ["Zn", 0.4718, 0.0138, 0.707], ["O", 0.6151, 0.8843, 0.8001], ["Zn", 0.1596, 0.008, 0.9396], ["Zn", 0.4966, 0.2003, 0.7749], ["Zn", 0.0874, 0.7769, 0.727], ["O", 0.0009, 0.4896, 0.6226], ["O", 0.3302, 0.6726, 0.9639], ["O", 0.6617, 0.8382, 0.6245], ["Zn", 0.6253, 0.8101, 0.694], ["O", 0.5557, 0.1435, 0.739], ["Zn", 0.1851, 0.5041, 0.6444], ["Zn", 0.326, 0.9297, 0.761], ["O", 0.7825, 0.7163, 0.789], ["Ta", 0.5749, 0.7941, 0.761], ["O", 0.9878, 0.8123, 0.8913], ["O", 0.6633, 0.5756, 0.8557], ["Ta", 0.933, 0.4144, 0.881], ["O", 0.3463, 0.5444, 0.6742], ["O", 0.9904, 0.0016, 0.7889], ["O", 0.8397, 0.496, 0.9045], ["Zn", 0.2983, 0.6835, 0.8707], ["O", 0.3875, 0.7401, 0.9075], ["O", 0.1527, 0.6408, 0.6691], ["Zn", 0.6776, 0.5138, 0.649], ["O", 0.425, 0.0052, 0.798], ["O", 0.0985, 0.6381, 0.871], ["O", 0.2506, 0.3212, 0.8176], ["Zn", 0.6875, 0.0224, 0.6478], ["Zn", 0.9541, 0.9778, 0.8837], ["O", 0.6716, 0.8306, 0.9642], ["O", 0.9909, 0.4934, 0.9657], ["Zn", 0.3848, 0.08, 0.8799], ["Zn", 0.3381, 0.8466, 0.9421], ["O", 0.8318, 0.9381, 0.8482], ["Zn", 0.5006, 0.4867, 0.746], ["O", 0.49, 0.4927, 0.9662], ["O", 0.5123, 0.5043, 0.6235], ["O", 0.8377, 0.1624, 0.9647], ["Zn", 0.3289, 0.3342, 0.9456], ["O", 0.7955, 0.9821, 0.6781], ["O", 0.8497, 0.5013, 0.6718], ["O", 0.9785, 0.7523, 0.8314], ["O", 0.9972, 0.9957, 0.6248], ["O", 0.1876, 0.0292, 0.8565], ["Zn", 0.8007, 0.3274, 0.8059], ["Zn", 0.7501, 0.0464, 0.8744], ["Zn", 0.9708, 0.3116, 0.7606], ["Zn", 0.4986, 0.6545, 0.6444], ["O", 0.6901, 0.6834, 0.6719], ["O", 0.3429, 0.168, 0.6232], ["O", 0.2545, 0.9774, 0.7239], ["Zn", 0.0956, 0.5933, 0.769], ["Zn", 0.8345, 0.4962, 0.9458], ["O", 0.834, 0.178, 0.6237], ["Zn", 0.3351, 0.5335, 0.8048], ["O", 0.0934, 0.1133, 0.9098]]}, "definitions": "The barrier for holes is the channel's valence edge less the insulator's, and that for electrons is the insulator's conduction edge less the channel's. By our own rule, the glass's valence edge passes over one filled level for every 20 anions, which in oxides usually puts it 0.2 to 0.7 eV under the highest, and with nitrogen can put it further. Its conduction edge passes over up to as many empty levels that are spread over fewer than ten atoms.", "run_times": ["r²SCAN and HSE06 on the channel's crystal (8 atoms): 8 s on 16 vCPUs (Intel Xeon).", "melt, quench and vibrations of the glass with PET-MAD, 6 runs (131 atoms): 2,982 to 3,126 s each on 4 vCPUs (AMD EPYC).", "r²SCAN relaxation of the glass in the DFT code, 6 runs (131 atoms): 144 to 1,215 s each on 16 vCPUs (AMD EPYC, Intel Xeon).", "levels of the glass in the DFT code, once with HSE06 and twice with dielectric-dependent PBE0, 6 runs (131 atoms): 438 to 1,562 s each on 16 vCPUs (AMD EPYC, Intel Xeon).", "melt and quench of the insulator on the channel with PET-MAD, 10 runs (303 atoms): 1,312 to 2,355 s each on 16 vCPUs (AMD EPYC).", "r²SCAN relaxation of the stack in the DFT code, 10 runs (399 atoms): 223 to 503 s each on 16 vCPUs (AMD EPYC, Intel Xeon)."]}